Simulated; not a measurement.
{"film": "amorphous InGaZnO₄", "defect": "one H in an oxygen vacancy", "method": "Plane-wave PAW DFT in VASP 6.6.1, with the potentials In_d, Ga_d_GW, Zn, O and H, at 450 eV, in a periodic amorphous cell of about 72 metal atoms, made self-consistent at the one k-point (¼, ¼, ¼). Each run begins with a rough one in PBEsol, which in a charged cell gives a BRMIX warning, as it starts from neutral atoms. Every run is a single point at a structure that r²SCAN relaxed in our DFT code, in a cell that a learned potential had quenched. A defect's structure is a minimum from a search about one site. It needn't be the lowest there, nor its charge the stable one. The cell has one defect for about 100 O, and a uniform background cancels any charge. Its O are matched to the perfect film's by the least movement, which also names any vacant site, and a distance from the defect is from the nearest of that site and its H. r²SCAN and LAK are meta-GGAs, and HSE06 is a screened hybrid. A shift is a core electron's binding energy, as XPS sees it, less its element's mean in the perfect cell. An initial-state shift has no hole, and is that of the depth of r²SCAN's 1s level, for the metals too. A shift with the hole comes from the cost in total energy of taking an electron from one atom's O 1s, In 3d, Ga 2p or Zn 2p shell and out of the cell, while the valence electrons relax, without spin, and the atoms and the other core electrons are held. That cost less the 1s level's depth is set against its mean over eight O, or two atoms of that metal, drawn at random from the perfect cell, and the difference is added to the initial-state shift. A defect's cell is aligned with the perfect one on the levels of the half of the atoms that lie furthest from the defect. The atoms described are any hydroxyl's O, the nearest metal to any H on metal and, where electrons are trapped, the nearby metal or pair of metals whose spheres gain most s electrons in r²SCAN. Beside an H, those must also match the metals that hold the electrons in our DFT code. If that leaves no O or no metal, the most changed one is added, which is that within 4 Å whose 1s level the defect moves most, up or down. In, Ga and Zn count as bonded to O within 2.65, 2.35 and 2.5 Å, and to H within 2.45, 2.2 and 2.25, and H to O within 1.3.", "film's_making": "The film is modelled by 8 cubic, periodic and stoichiometric cells of 168 atoms, with no surface and no hydrogen of their own. A learned potential cooled each from a melt, at 10 K/ps from 1,900 to 700 K, at no pressure. r²SCAN relaxed the cells to zero pressure, though a cube keeps a shear stress of about 1 GPa, and aged them: it put a vacancy (neutral, and +2) or a proton at each O, or a hydride beside each metal atom, relaxed, undid that and relaxed again, and kept any form that was over 0.04 eV lower with no O–O or metal–metal bond. A wider search can still find lower ones. A sputtered or ALD film isn't made so, and its structure may differ.", "known_errors": "An initial-state shift can have the wrong sign beside a defect: in our first 450 or so defects, r²SCAN's hole added 0.4 to 1.0 eV at a hydroxyl, and took 0.3 to 1.0 eV from a metal with trapped electrons, 0.2 ± 0.1 from a hydride's metal and 0.1 ± 0.2 from an O beside a vacancy. Beside a charged defect that was alone, with no free carriers, the shifts would be roughly 0.2 eV higher for each positive charge and lower for each negative one, which can be 100% of them, and that isn't added. The few drawn atoms leave the zero of the shifts with a hole unsure by about 0.04 eV, or 8% of a shift of 0.5 eV. In five defects' cells, a cutoff of 600 eV or four k-points moved r²SCAN's shifts by at most 0.01 eV, or 2% of their mean size. Between gases, such shifts were within about 5% of those of PySCF with all electrons, though each metal had only two or three gases. No larger cell was tried, and no second code has repeated a film.", "lab_check": "Against hydroxyls' measured O 1s shifts in eight crystalline hydroxides and oxyhydroxides, r²SCAN's were 14% (0.16 eV) off on average, mostly too small, which passes our bar of 25%. LAK's and HSE06's were 12% off. In amorphous InGaZnO₄, ZnGa₂O₄ and ZnAl₂O₄, seven separations of O 1s from a metal's line, less the same in that metal's own oxide, were 92% (0.23 eV) off in r²SCAN, which misses that bar, though the sources themselves scatter by 0.1 to 0.3 eV. The shifts of metal–metal bonds in GaSe and InSe had the right sign and were 33% too small, but are too few for a test. No shift at a vacancy or a hydride was checked.", "series": "XPS shifts: single H atoms in oxygen vacancies in amorphous InGaZnO₄", "cell": {"name": "cell 7, site 117", "atoms_with_no_defect": "In24 Ga24 Zn24 O96", "side_Å": 12.85, "film's_density_g/cm³": 5.84}, "charge": "+1", "hydrogen_is": "H on metal", "metals_about_the_vacant_site_in_the_perfect_film": "InGaZn", "atoms_within_4_Å_of_the_defect_or_described_below,_by_their_numbers_in_this_cell,_xyz_in_Å": "the vacant site: 0.30 0.07 -0.20; H 167: 0.00 0.00 0.00; Ga 42: 0.06 0.03 1.58; Zn 68: 2.03 -0.01 -1.39; O 133: 0.39 0.93 -2.41; In 2: -0.87 1.95 -1.16; O 154: 1.44 -1.90 -1.53; O 103: -1.56 0.61 2.27; O 88: 1.28 1.18 2.27; O 79: 0.50 -1.64 2.33; Zn 69: -0.36 -2.51 -1.50; O 82: 3.21 0.79 -0.08; O 96: -2.75 1.13 -0.62; O 89: -1.49 -1.42 -2.64; O 87: -0.93 3.23 0.48; Ga 37: 2.90 1.62 1.52; Ga 44: -0.20 -3.28 1.55; Zn 64: -0.41 -0.28 -3.86; In 6: -3.27 -0.67 -1.76; O 134: -1.29 -3.64 -0.10; O 155: 2.77 0.14 -3.21; Ga 46: 2.30 -3.33 -0.76", "about_this_form": ["The film doesn't go back once this defect is undone, so its changes include a lasting rearrangement."], "atoms": [{"line": "O 1s of atom 133", "is": "the most changed O within 4 Å", "neighbours_(and_how_many_O_each_metal_has)": "Zn at 2.03 Å (5 O), In at 2.04 Å (4 O), Zn at 2.04 Å (4 O), Zn at 2.15 Å (4 O)", "from_the_defect_Å": 2.38, "in_the_perfect_film": "Zn at 1.92 Å (5 O), Zn at 1.95 Å (4 O), In at 2.04 Å (5 O)", "moved_from_there_Å": 0.87, "initial-state_shift_in_r²SCAN_eV": 0.52, "of_which_the_change_from_the_perfect_film_eV": 0.83, "shift_with_the_hole_eV": {"r²SCAN": 0.15, "LAK": 0.13, "HSE06": 0.17}}, {"line": "Ga 2p of atom 42", "is": "the nearest metal to an H on metal", "neighbours": "O at 1.81, 1.86 and 1.88 Å; H at 1.58 Å; nearest metal Ga at 3.17 Å", "from_the_defect_Å": 1.58, "in_the_perfect_film": "O at 1.81, 1.82, 1.86 and 1.88 Å; nearest metal Ga at 3.15 Å", "moved_from_there_Å": 0.12, "initial-state_shift_in_r²SCAN_eV": 0.46, "of_which_the_change_from_the_perfect_film_eV": 0.37, "shift_with_the_hole_eV": {"r²SCAN": 0.35, "LAK": 0.36, "HSE06": 0.35}}], "other_atoms_within_4_Å": {"columns": "the atom (and its neighbours), its distance from the defect in Å, its initial-state shift in r²SCAN, and the change in that from the perfect film, in eV", "rows": ["Zn 68 (4 O) 2.10 0.10 0.30", "In 2 (4 O and 1 H, was 5 O) 2.41 0.86 0.48", "O 154 (GaZn2, was GaZn3) 2.64 0.15 -0.12", "O 103 (In2Ga) 2.82 0.42 0.00", "O 88 (Ga2Zn) 2.86 0.13 0.13", "O 79 (Ga3) 2.89 0.76 0.02", "Zn 69 (4 O) 2.95 0.37 -0.07", "O 82 (GaZn2) 3.00 -0.22 0.23", "O 96 (In3Zn) 3.04 0.43 0.17", "O 89 (In2Zn2) 3.35 0.47 0.03", "O 87 (In2Ga) 3.40 0.45 0.20", "Ga 37 (4 O) 3.49 -0.37 0.10", "Ga 44 (5 O) 3.64 0.40 -0.07", "Zn 64 (4 O) 3.74 0.26 0.25", "In 6 (5 O) 3.78 0.06 0.09", "O 134 (In2GaZn) 3.87 0.74 -0.07", "O 155 (InZn3) 3.90 -0.21 0.26", "Ga 46 (4 O) 3.99 -0.38 -0.12"]}, "initial-state_shifts_in_r²SCAN_of_the_cell's_95_O": {"mean_change_from_the_perfect_film_of_the_11_within_4_Å_eV": 0.15, "greatest_eV": {"here": 0.92, "at_the_same_sites_in_the_perfect_film": 0.81}, "number_over_+0.8_eV": {"here": 1, "at_the_same_sites_in_the_perfect_film": 1}}, "rough_addition_to_the_shifts_beside_the_defect_if_it_were_alone,_with_no_background_or_free_carriers,_as_a_point_charge_in_the_film's_calculated_static_permittivity_eV": 0.2, "mean_seconds_for_one_hole_on_16_vCPUs,_with_the_last_two_starting_from_r²SCAN's_orbitals": {"the start in PBEsol": 252, "r²SCAN": 378, "LAK": 420, "HSE06": 2973}, "run_times": ["r²SCAN ground state, with core levels and field gradients, in VASP, 2 runs (168 atoms): 541 to 904 s each on 16 vCPUs (AMD EPYC).", "single points with a core hole in r²SCAN, then LAK, then HSE06, in VASP, 2 runs (168 atoms): 3,746 to 4,300 s each on 16 vCPUs (Intel Xeon).", "LAK ground state, with core levels and field gradients, in VASP (168 atoms): 981 s on 16 vCPUs (AMD EPYC).", "HSE06 ground state, with core levels and field gradients, in VASP (168 atoms): 3,907 s on 16 vCPUs (AMD EPYC)."]}